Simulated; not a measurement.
{"formula": "BaMg2Si2", "space_group": "I4/mmm", "property": "optical response and colour of a metal", "method": {"name": "r²SCAN", "program": "dft", "known_error": "In our tests on 21 metals, its reflectance near 633 nm missed the measured one by 4 percentage points in the median, but by 19 to 28 in copper, TiN and AuAl₂, and in an earlier test by 38 in VN."}, "notes": ["The spectrum is that of independent particles, without local fields or spin–orbit coupling. The free electrons' damping isn't calculated, but taken as 0.1 eV. The transitions between bands are smeared by 0.1 eV, and their lifetimes, which would smooth peaks and dips, are left out.", "A reflectance is a flat surface's at normal incidence, and the colour is that of its mirror reflection in daylight. They and ε are means over polarisations. The film is free-standing and has that mean ε, and the sunlight is AM1.5G. The sphere is far smaller than the wavelength, and a value for a range is a mean over photon energy.", "The lowest plasmon is taken as the first energy at which ε₁ rises through zero with an ε₂ under 2, or under 5 if that zero is sharp. The strongest peak of energy loss can lie far higher. Over 8 eV ε₁ often grazes zero, so the plasmon can be many eV wide, and another zero could have counted. Its energy hasn't been tested against measurement."], "caution": "The crystal's structure or ground state is in some doubt; see the notes after the results.", "values": {"unscreened_plasma_energy_of_free_electrons_eV": 1.98, "least_unscreened_plasma_energy_over_polarisations_eV": 1.69, "polarisation_of_plasmon_and_onset": "across c", "lowest_plasmon_eV": 12.21, "interband_onset_eV": null, "reflectance_percent": {"450 nm": 48, "550 nm": 47, "633 nm": 48, "650 nm": 47}, "permittivity_at_633_nm": {"ε1": 16, "ε2": 17}, "interband_ε2": {"0.5 eV": 7.9, "0.75 eV": 9.9, "1 eV": 7.7, "1.25 eV": 14, "1.5 eV": 14, "2 eV": 18, "3 eV": 20, "5 eV": 6.8}, "colour_CIELAB": {"L*": 74, "a*": 1, "b*": -1, "C*": 1}, "sunlight_absorbed_by_an_opaque_piece_percent": 55, "daylight_through_a_10_nm_film_percent": 23, "width_of_hyperbolic_range_eV": 0.0, "absorption_of_a_small_sphere_in_water_um2_per_um3": {"400 to 700 nm": 10, "700 to 1350 nm": 3.1}, "mean_interband_ε2_from_800_to_2500_nm": 11}, "structure": {"cell": {"a": 4.652, "c": 11.029}, "sites": [["Ba", "2a", 0, 0, 0], ["Mg", "4d", 0, 0.5, 0.25], ["Si", "4e", 0, 0, 0.3878]], "relaxed_in": "r²SCAN", "starting_structure": "a measured one from the Crystallography Open Database"}, "ground_state": {"method": "r²SCAN", "program": "dft", "energy_above_hull_meV_per_atom": 0, "magnetic_order": "none"}, "notes_on_the_results": {"notes": ["The free electrons' plasma energy is 1.98 eV (2.1 across c and 1.7 along c). The plasmon is given for light polarised across c, where the crystal conducts best. That polarisation's ε₁ first rises through zero at 0.51 eV, but with an ε₂ of 12 that is too damped to count as a plasmon. The lowest zero that is sharp, or has little loss, is the plasmon at 12.21 eV.", "Up to 8 eV, the mean ε₂ of the transitions between bands has a local peak of 20 at 3.0 eV. For light polarised across c, the ε₂ of the transitions between bands is already over 1 at 0.3 eV, the lowest energy that is looked at, so no onset is given. A clear window, in which it stays under 1 just above the plasmon, is looked for only where the plasmon lies under 5 eV.", "The absorption of a small sphere of it in water has no strong, clear peak between 0.5 and 5 eV, but rises to 76 μm² per μm³ by 5 eV. The sphere's plasmon needs ε₁ near −3.5 and a small ε₂.", "From 3.61 eV to 4.27 eV, ε₁ is negative for one polarisation and positive for another, and that is the widest of several such stretches. But to count as hyperbolic it has to be larger in size than ε₂ in both, and no such range is 0.05 eV wide. Within that stretch it comes nearest at 3.80 eV, where ε is 1.3 + 11i across c and −8.5 + 15i along c.", "The remaining notes are on the crystal's structure and ground state.", "Learned potentials relaxed some other structures of this formula and put them higher, and DFT didn't calculate them, so one may still be lower."]}, "run_times": {"this_property": ["r²SCAN single point with independent-particle optics (5 atoms, 512 k-points, 39 empty bands): 3.3 min on 4 vCPUs (Intel Xeon)."]}}